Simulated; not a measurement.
{"formula": "NiMnS3", "space_group": "R-3", "property": "relaxed structure and formation energy", "method": {"name": "r²SCAN", "program": "dft", "known_error": "On magnetic metals in our tests, it missed measured formation enthalpies by 0.08 eV per atom and volumes by 2% on average. Its competing phases and elements may have used any of our builds. Put on one zero, their energies agreed within 0.13 meV per atom in nine of ten, but about one magnetic run in fifty ended in another state."}, "notes": ["A learned potential took the relaxation's first steps, and DFT finished it. No distortion of lower symmetry was looked for, except any that an order of spins or orbitals brings, so the crystal may be unstable against one.", "The hull is built from a list of measured and predicted phases of these elements, in the same method. Most of those were relaxed by a learned potential and then loosely by DFT, which in a few left the potential's cell as it was.", "In our tests the cohesive energies of 22 transition metals missed by 0.4 eV per atom on average, and a compound carries its elements' errors in proportion.", "Our list of phases has no other structure of this formula, so none was compared.", "r²SCAN can give a metal moments that are too large, or that the real one lacks, and can choose the wrong order."], "caution": "Some of these results are doubtful; see the notes after them.", "values": {"formation_energy_eV_per_atom": -0.631, "energy_above_hull_meV_per_atom": 75, "cohesive_energy_eV_per_atom": 3.98, "band_gap_eV": 0.0, "states_at_fermi_level_per_eV_per_atom": 0.05, "unenhanced_sommerfeld_coefficient_mJ_per_K2_per_mol_of_atoms": 0.11, "density_g_per_cm3": 4.41, "volume_Å3_per_atom": 15.8, "magnetic_order": "ferrimagnetic", "kind_of_order_is_decided_in_this_method": true, "net_moment_μB_per_formula_unit": 1.0, "dimensions_of_bonding": 3, "is_polar": false, "nearest_neighbours_Å": {"Mn–S": 2.3, "Ni–S": 2.31}, "neighbours": {"Ni": "6 S (3 at 2.31 and 3 at 2.44 Å) [NiS₆ octahedron, angles 80 to 101°]", "Mn": "6 S (3 at 2.30 and 3 at 2.35 Å) [MnS₆ octahedron, angles 84 to 98°]", "S": "2 Mn at 2.30 and 2.35 Å and 2 Ni at 2.31 and 2.44 Å"}, "shortest_distances_of_other_pairs_Å": {"Ni–Mn": 3.12, "Mn–Mn": 3.41, "Ni–Ni": 3.44}, "lowest_mixture_of_other_formulas": [{"formula": "NiS2", "space_group": "Pa-3", "share_of_atoms": 0.6, "formation_energy_eV_per_atom": -0.429, "structure_is_from": "the Materials Project"}, {"formula": "MnS", "space_group": "F-43m", "share_of_atoms": 0.4, "formation_energy_eV_per_atom": -1.12, "structure_is_from": "the Materials Project"}], "energy_above_that_mixture_meV_per_atom": 75}, "structure": {"cell": {"a": 5.868, "c": 15.9}, "sites": [["Ni", "6c", 0, 0, 0.1483], ["Mn", "6c", 0, 0, 0.3447], ["S", "18f", -0.0077, 0.3054, 0.7495]], "relaxed_in": "r²SCAN", "before_relaxation": {"source": "a calculated one from the Alexandria database", "space_group": "R-3", "cell": {"a": 5.838, "c": 15.596}, "sites": [["Ni", "6c", 0, 0, 0.1544], ["Mn", "6c", 0, 0, 0.3422], ["S", "18f", 0.0003, 0.3131, 0.7505]]}}, "notes_on_the_results": {"notes": ["The states at the Fermi level are averaged over about 0.1 eV. Its bands overlap so little that this average may be what gives it most of them, so they and the Sommerfeld coefficient are only rough.", "Through its 6 S, Ni shares a face with 1 Mn, edges with 3 Ni, and corners with 9 Mn. Through its 6 S, Mn shares a face with 1 Ni, edges with 3 Mn, and corners with 9 Ni.", "The formation energy is relative to ferromagnetic fcc Ni, antiferromagnetic δ-Mn (lower in r²SCAN than its usual form) and orthorhombic S₈.", "The MnS in the mixture lies 45 meV per atom below its usual form, which is in space group Fm-3m (COD 9008675).", "Any gap is under 0.05 eV, as the valence and conduction bands touch or nearly do. They are at most 0.01 eV apart.", "Its bands, in r²SCAN, touch or overlap only slightly, and that functional can close a real gap."]}, "run_times": {"relaxation_and_ground_state": ["The learned potential PET-OMat, first guess at the structure, which DFT may not use (10 atoms): 13 s on 4 vCPUs (AMD EPYC).", "r²SCAN single point (10 atoms, 4×4×4 k-mesh, spin-polarised): 2.5 min on 4 vCPUs (Intel Xeon).", "r²SCAN relaxation, 6 runs (spin-polarised): from 9 s (10 atoms, 5×5×5 k-mesh, 6 steps) to 25 s (20 atoms, 140 k-points, 6 steps) on 16 vCPUs (AMD EPYC), summing to 87 s.", "r²SCAN single point (10 atoms, 7×7×7 k-mesh, light settings): 17 s on 4 vCPUs (Intel Xeon).", "r²SCAN single point, 32 runs (spin-polarised): from 5 s (10 atoms, 7×7×7 k-mesh, light settings) to 38 s (20 atoms, 392 k-points) on 16 vCPUs, summing to 6.8 min.", "r²SCAN single point with band energies, 6 runs (10 atoms, 784 k-points, spin-polarised): from 10 s (bands at 45 k-points) to 21 s (bands at 104 k-points) on 16 vCPUs, summing to 98 s.", "Together these used 2.8 vCPU-hours."]}}